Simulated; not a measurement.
{"film": "amorphous In–Y oxide (In:Y = 5:1)", "defect": "an oxygen vacancy", "series": "Oxygen vacancies in amorphous In–Y oxide (In:Y = 5:1), from site to site", "method": "Plane-wave PAW DFT in our DFT code, at the one k-point (¼, ¼, ¼) and at the film's own fixed lattice. r²SCAN found the structures, with the middle of a smooth cutoff at 330 eV in the searches and then at 540 eV. HSE06, DD-PBE0 and HISS are single points at those structures, at 510 eV. DD-PBE0 has 1/ε∞ = 0.248 of exact exchange, by the film's calculated ε∞, and HISS is a double range-separated hybrid. An even number of electrons was relaxed without spin, and then tested for a lower magnetic state in r²SCAN, but in the hybrids only at saddles with a narrow gap. \"HSE06, relaxed\" is no single point, but has each structure converged again in HSE06. At each charge DFT relaxed starting structures about the site, and for a full shell that stayed there a learned potential proposed more. The lowest form at the site was taken, which needn't be the lowest in the cell. Where hops were searched, it then settled, step by step, into any lower minimum that it reaches with its electrons kept, either over less than 0.2 eV or, if that minimum is no hop away, by a way no higher than its lowest hop. Values are for the settled form unless they say otherwise. A vacancy lies at that O site of the perfect film which is left over when all O are matched to those by the least movement, so it can move while trapped electrons stay on some of the same metals. An ionised one often settles at another site, and its main level then includes that move. Annealing, which wasn't done, would let an ionised one find lower sites and the glass close up further about it, and so raise its levels. Where no other start held two electrons, some moved metals or an O by 1 to 3 Å to make room for them, and how fast such a form arises is unknown. A formation energy has the Fermi level at the conduction edge, counts O from ½O₂ and H from ½H₂ at rest, and has Kumagai and Oba's correction for a charge's images. A level (q/q′) is the Fermi level at which those charges tie. Levels are counted from the same method's conduction edge in the perfect cell, with its atoms at rest, so a negative one is in the gap and a positive one in the band. That edge is at Γ, from a 2×2×2 mesh. Electrons that spread over more than a quarter of the atoms are the band's, and give no value. Atoms' shares and charges, lengths and harmonic wavenumbers are r²SCAN's. A free energy adds the ideal gas and three modes for each atom that comes or goes, and no other change in the film's vibrations or edges. To see whether the glass itself had relaxed, each full shell's form was undone, with any missing O put back in the best of up to 25 holes. A form one hop away wasn't, and may include such a gain. It's the end of one of the lowest few hops, and others may end lower. A metal counts as bonded to O and to H within 2.65 and 2.45 Å for In and 2.95 and 2.7 Å for Y. A bond to O is broken or made if it passes that by 0.15 Å on both sides. Coordinates are in Å from the O, the vacant site, the H or the middle of two H.", "film's_making": "The film is modelled by 6 cubic and periodic cells of 150 atoms, with no surface and no hydrogen of their own. They're fully oxidised (In at +3, Y at +3), so no cation dopes them, and they have no carriers. A learned potential cooled each from a melt, at 30 K/ps from 1,900 to 700 K, at no pressure. Its cations began mixed at random, and cells so small can't show whether they would separate. 2 more of this film's cells were dropped for beginning to crystallise. r²SCAN relaxed the cells to zero pressure, though a cube keeps a shear stress, mostly of 1 to 2 GPa, and aged them: it put a vacancy (neutral, and +2) or a proton at each O, or a hydride beside each metal atom, relaxed, undid that and relaxed again, and kept forms that were over 0.04 eV lower with no O–O or metal–metal bond. A wider search can still find lower ones. A sputtered or ALD film isn't made so, and its structure may differ.", "known_errors": "A random sample of defects was repeated, across some tens of amorphous oxides of In or Sn with various other cations. At the same structures, 34 r²SCAN levels differed in VASP by 0.03 eV, and 70 formation energies by 0.05 (root mean squares; 2 and 4% of the gap). From each method's conduction edge, 136 levels lay on average 0.53 eV higher in r²SCAN than in the RPA with G₀W₀'s edge, and 0.38 higher in HSE06 (20 and 14% of G₀W₀'s gap). DD-PBE0's and HISS's differed from the RPA's by 2 and 4% of it (root mean squares), though their gaps are 19 and 23% wider. None of those was a one-electron level, or that of a hydroxyl's own search. The following tests are of the same methods in amorphous In–Ga–Zn oxides, and not in this film. At 34 sites r²SCAN's search was repeated with twice the effort and another seed. Of their 60 forms, 49 kept their energy within 0.05 eV. Seven came out lower, by up to 0.4 eV (about 30% of r²SCAN's gap), and four higher, by up to 0.75. Forms in five compositions were relaxed again in cells eight times as large, in r²SCAN at the lower cutoff and with no new search. Some bare vacancies then gave their electrons to the band, and fell by 0.4 to 1.5 eV (30% of r²SCAN's gap or more), so the small cell can hold forms that a film wouldn't. They were all three neutral ones whose filled level lay within 0.3 eV of the conduction edge, three of 13 from there to 0.7, and seven of nine at +1 within 0.6, but none of 13 deeper forms. With electrons kept at the defect, 39 levels moved by 0.05 eV (root mean square; 4% of that gap), and 81 formation energies by 0.06, but 20 others, in which more than five atoms move over 0.5 Å, by 0.18 (15%). Where the ionised vacancy barely stays at its site, how far it settles depends on the search. ", "lab_check": "Nothing that this method gives for defects in this film has been checked against measurements. Against six measured amorphous oxides with Sn or Mg, HSE06's gaps were on average 31% too narrow, and HISS's and DD-PBE0's 12 and 15% off (root mean squares). What follows is of the same method in oxides of In, Ga and Zn alone. We found no measured thermodynamic level or formation energy of this defect in an amorphous film, so those and their trends with composition are unchecked. In crystalline ZnO, each method makes the vacancy deep, with no stable +1 charge, as is observed. Its filled level's depth there was 32% (1.0 eV) less than its absorption peak's energy in HSE06, which misses our bar of 0.8 eV, and 9 to 11% less in DD-PBE0 and HISS. With no bar set, 53 neutral vacancies' filled levels in amorphous InGaZnO₄ were compared with the mean optical depths of states in two sorts of transistor, which were put down to vacancies only by comparison with DFT. On average HSE06's were 17 and 31% too shallow, DD-PBE0's 36 and 13% too deep, and HISS's within 15%. HSE06's gap of amorphous InGaZnO₄ is 21% under measured ones, and DD-PBE0's and HISS's are 8 to 9% over.", "cell": {"atoms": "In50 Y10 O90", "side_Å": 12.65, "film's_density_g/cm³": 6.63}, "site": "cell 4, site 81 (In4), an O that was chosen at random, apart from its cell's others", "that_O_in_the_perfect_film": {"its_metals_(and_how_many_O_each_has)": "In at 2.13 Å (5 O), In at 2.18 Å (5 O), In at 2.28 Å (6 O), In at 2.35 Å (6 O)", "Bader_charge_e": -1.29, "electron's_potential_energy_over_the_mean_at_O_eV": -0.31, "atoms_within_3.5_Å_xyz": "O 0.00 0.00 0.00; In 1.30 -1.55 0.66; In 0.97 1.16 -1.58; In 0.84 1.47 1.53; In -2.10 -1.06 -0.07; O 2.52 0.14 1.20; O 0.67 -2.61 -0.99; O -2.79 0.74 -0.82; O -0.84 2.67 1.21; O 1.62 2.62 -0.20; O -2.26 -0.80 2.03; O -0.04 0.19 -3.20; O -0.41 2.71 -2.09; O 0.36 0.63 3.38"}, "cell's_gap_eV": {"r²SCAN": 1.55, "HSE06": 2.44, "DD-PBE0": 3.12, "HISS": 3.29, "HSE06, relaxed": 2.51}, "calculated_static_permittivity_in_the_correction": 16.1, "charges": [{"charge": "+2", "starting_structures": "28, of which 3 went to another place or bonding", "has_settled_at_another_O_site": {"its_metals_(and_how_many_O_each_has)": "In at 2.02 Å (5 O), In at 2.09 Å (5 O), In at 2.12 Å (6 O)", "Bader_charge_e": -1.27, "electron's_potential_energy_over_the_mean_at_O_eV": 0.08}, "from_the_chosen_site_Å": 3.14, "film's_change": {"furthest_move": "O by 1.73 Å", "move_over_0.5_Å": "24 O and 7 In", "bonds_broken": "13 In–O and 2 Y–O", "bonds_made": "20 In–O and 1 Y–O"}, "atoms_within_3.5_Å_xyz": "In 0.48 1.01 1.09; O 1.39 0.28 -0.93; O -1.04 -1.37 -0.75; O -1.70 0.77 1.16; In -0.08 -0.37 -2.36; In -0.89 -2.41 0.99; O 1.17 -0.45 2.46; O -0.28 2.93 0.17; In -2.99 -0.27 -0.52; O -0.86 1.58 -2.73; O 2.69 1.45 1.31", "formation_energy_eV": {"r²SCAN": 1.99, "HSE06": 2.13, "DD-PBE0": 2.76, "HISS": 3.23, "HSE06, relaxed": 2.16}, "of_which_the_images'_correction_in_r²SCAN_eV": 0.27, "formation_energy_at_the_chosen_site,_before_it_settles_eV": {"r²SCAN": 3.17, "HSE06": 3.28, "DD-PBE0": 3.91, "HISS": 4.36, "HSE06, relaxed": 3.34}}, {"charge": "+1", "starting_structures": "4, of which 4 gave electrons to the conduction band", "no_form": "r²SCAN found none here, and the hybrids weren't tried."}, {"charge": "0", "starting_structures": "35, of which 9 gave electrons to the conduction band", "trapped_electrons": {"of_the_highest_filled_level": "In with 4 O has 17% (and gains 0.51 e), In with 4 O has 15% (and gains 0.51 e)", "closest_of_those_metals": "In–In at 3.10 Å, against 3.53 in the perfect film"}, "film's_change": {"furthest_move": "In by 0.31 Å"}, "atoms_within_3.5_Å_xyz": "In 1.11 -1.30 0.59; In 0.92 1.04 -1.42; In 0.97 1.59 1.61; In -2.38 -1.18 -0.11; O 0.55 -2.52 -1.04; O 2.54 0.20 1.27; O -2.68 0.73 -0.79; O -2.07 -0.85 1.96; O -0.79 2.62 1.22; O 1.68 2.67 -0.18; O -0.07 0.18 -3.16; O -0.37 2.67 -2.06", "trapped_electrons'_Kohn–Sham_level_eV": {"r²SCAN": -0.7, "HSE06": -1.19, "DD-PBE0": -1.84, "HISS": -1.66, "HSE06, relaxed": -1.2}, "formation_energy_eV": {"r²SCAN": 3.73, "HSE06": 3.49, "DD-PBE0": 3.51, "HISS": 3.94, "HSE06, relaxed": 3.48}}], "level_(+2/0)_from_the_conduction_edge_eV": {"r²SCAN": 0.87, "HSE06": 0.68, "DD-PBE0": 0.37, "HISS": 0.36, "HSE06, relaxed": 0.66}, "stable_charge_at_the_conduction_edge,_before_any_hop": {"r²SCAN": "+2", "HSE06": "+2", "DD-PBE0": "+2", "HISS": "+2", "HSE06, relaxed": "+2"}, "those_methods_agree_on_it": true, "levels_with_every_charge_at_the_chosen_site_eV": {"(+2/0)": {"r²SCAN": 0.28, "HSE06": 0.1, "DD-PBE0": -0.2, "HISS": -0.21, "HSE06, relaxed": 0.07}}, "notes": ["At charge +2, the film doesn't go back once the defect is undone, but in r²SCAN stays 0.43 eV over where it began."], "note_on_the_runs": "A run of rough relaxations has up to four, with the time of all and the steps of the longest.", "run_times": ["rough r²SCAN relaxations of a search, in our DFT code, 36 runs (149 to 150 atoms): 66 to 1,766 s each on 4 vCPUs (AMD EPYC, AMD EPYC 9755, Intel Xeon).", "relaxations with a learned potential, and not DFT, 2 runs (149 atoms): 5 to 8 s each on one shared H100.", "r²SCAN relaxation and single point, in our DFT code, 5 runs (149 to 150 atoms): 217 to 391 s each on 8 vCPUs (AMD EPYC, Intel Xeon).", "single points in HSE06, DD-PBE0, HISS, with the search for lower states, in our DFT code (149 atoms): 1,356 s on 16 vCPUs (Intel Xeon).", "HSE06 relaxation and single point, in our DFT code, 3 runs (149 to 150 atoms): 20 to 29 s each on one H100.", "single points in HSE06, DD-PBE0, HISS, with the search for lower states, in our DFT code, 3 runs (149 to 150 atoms): 51 to 93 s each on one H100.", "HSE06 relaxation and single point, in our DFT code (149 atoms): 580 s on 16 vCPUs (Intel Xeon).", "the molecule O₂ in each method, in our DFT code (2 atoms): 44 s on one H200.", "r²SCAN force constants by finite differences, in our DFT code (150 atoms): 167 s on 8 vCPUs (AMD EPYC).", "single points in r²SCAN, HSE06, DD-PBE0, HISS, with the search for lower states, in our DFT code (150 atoms): 124 s on one H100.", "single points in HSE06, with the search for lower states, in our DFT code (150 atoms): 35 s on one H100."]}